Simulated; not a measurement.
{"formula": "Ti11Se4", "space_group": "C2/m", "property": "surface energy and work function", "of": {"face": "(2 0 -1)", "terminations": ["TiSe, with TiSe at 0.64 Å and Ti at 1.15 Å beneath it as cut", "Ti, with Se at 0.17 Å beneath it as cut"]}, "method": {"name": "r²SCAN on a slab", "program": "dft", "known_error": "In our r²SCAN tests on four faces of Fe and Ni, work functions were 0.25 to 1.0 eV too low, and Fe's mean surface energy matched measurement; other magnets' are untested."}, "notes": ["The slab was started in the crystal's magnetic order, and no other was tried at the face.", "The surface stress is rough: in our test on one face of a metal, it went from 0.8 to 1.9 N/m with the mesh and the thickness.", "The moments are sizes, for each element's outermost atoms, however deep those lie. Each is within a sphere whose radius is about 0.4 of its atom's shortest bond, so a change in that bond at the face changes the value by that alone.", "The cut breaks 26.8 Ti–Ti (2.85 to 3.49 Å) and 20.1 Ti–Se (2.51 to 2.70 Å) bonds per nm², for the two new faces together.", "The slab's two sides differ, so its energy and stress are their means, and any pair of numbers is in the order of the terminations.", "The slab is bare and stoichiometric. A learned potential (PET-OMat) chose its cut and starting positions, from which r²SCAN relaxed it, with its middle held. A reconstruction may have been missed, and no other thickness was tried.", "The remaining notes are on the crystal's structure and ground state.", "r²SCAN can give a metal moments that are too large, or that the real one lacks, and can choose the wrong order."], "caution": "Some of these results are doubtful; see the notes after them.", "values": {"mean_surface_energy_J_per_m2": 1.37, "work_function_eV": [3.9, 3.53], "mean_tensile_surface_stress_averaged_over_directions_N_per_m": 0.6, "outer_atoms_move_out_from_slab_middle_A": [{"Se": -0.03, "Ti": -0.25}, {"Ti": -0.04}], "moment_within_spheres_of_topmost_atoms_μB": [{"Ti": 1.06}, {"Ti": 1.11}], "their_moment_within_spheres_in_the_crystal_μB": [{"Ti": 0.47}, {"Ti": 0.02}]}, "structure": {"cell": {"a": 25.611, "b": 3.431, "c": 19.249, "beta": 117.97}, "sites": [["Ti", "2a", 0, 0, 0], ["Ti", "4i", 0.0033, 0, 0.2472], ["Ti", "4i", 0.0242, 0, 0.4335], ["Ti", "4i", 0.0839, 0, 0.935], ["Ti", "4i", 0.117, 0, 0.1963], ["Ti", "4i", 0.1173, 0, 0.7102], ["Ti", "4i", 0.1449, 0, 0.3958], ["Ti", "4i", 0.1606, 0, 0.5822], ["Ti", "4i", 0.1996, 0, 0.0991], ["Ti", "4i", 0.2117, 0, 0.93], ["Ti", "4i", 0.271, 0, 0.4652], ["Ti", "4i", 0.2779, 0, 0.2934], ["Ti", "4i", 0.2896, 0, 0.6554], ["Ti", "4i", 0.4026, 0, 0.1668], ["Ti", "4i", 0.4029, 0, 0.9374], ["Ti", "4i", 0.4319, 0, 0.4284], ["Ti", "4i", 0.4883, 0, 0.8745], ["Se", "4i", 0.304, 0, 0.8002], ["Se", "4i", 0.3097, 0, 0.1849], ["Se", "4i", 0.3309, 0, 0.0101], ["Se", "4i", 0.3904, 0, 0.5321], ["Se", "4i", 0.4098, 0, 0.7203], ["Se", "4i", 0.4694, 0, 0.321]], "relaxed_in": "r²SCAN", "starting_structure": "a calculated one from the Materials Project", "slab": {"atoms": 90, "thickness_A": 12.5, "surface_cell": {"a": 6.86, "b": 17.5, "gamma": 84.4}}}, "ground_state": {"method": "r²SCAN", "program": "dft", "energy_above_hull_meV_per_atom": 1, "magnetic_order": "antiferromagnetic"}, "notes_on_the_results": {"notes": ["Another cut of this face, which the learned potential puts about as low or lower, wasn't calculated to the end or failed a check."]}, "run_times": {"this_property": ["The learned potential PET-OMat, first guess at the structure, which DFT may not use (90 atoms): 12 s on 4 vCPUs (Intel Xeon).", "The learned potential PET-OMat, screening and relaxations of candidate slabs, 3 runs (at most 96 atoms): from 1.7 min (1 face) to 3.0 min (3 faces) on 16 vCPUs (AMD EPYC), summing to 6.5 min.", "r²SCAN relaxation in a fixed cell (90 atoms, 18 k-points, spin-polarised, cell with vacuum, 6 steps): 9.6 min on 32 vCPUs (AMD EPYC).", "r²SCAN relaxation in a fixed cell (90 atoms, 18 k-points, spin-polarised, cell with vacuum, 11 steps): 71 s on one H100 GPU.", "r²SCAN single point, 3 runs (90 atoms, spin-polarised): from 23 s (160 k-points) to 40 s (40 k-points, cell with vacuum) on one H100 GPU, summing to 92 s.", "r²SCAN single point, 2 runs (90 atoms, spin-polarised): 13 min (40 k-points, cell with vacuum) and 13 min (144 k-points) on 32 vCPUs.", "r²SCAN relaxation in a fixed cell, 2 runs (90 atoms, spin-polarised, cell with vacuum): 12 min (18 k-points, 9 steps) and 16 min (12 k-points, 11 steps) on 32 vCPUs (AMD EPYC).", "r²SCAN single point, 2 runs (90 atoms, spin-polarised, cell with vacuum): 12 min (24 k-points) and 19 min (32 k-points) on 16 vCPUs (AMD EPYC).", "r²SCAN relaxation in a fixed cell, with its SCF unconverged, 2 runs (90 atoms, 18 k-points, spin-polarised, cell with vacuum): 2.2 to 4.9 h each on 32 vCPUs.", "r²SCAN relaxation in a fixed cell, out of memory (90 atoms, 18 k-points, spin-polarised, cell with vacuum): 13 s on 32 vCPUs (AMD EPYC).", "Together these used 270 vCPU-hours and 2.7 min of an H100.", "These runs were for 5 cuts of its faces together."]}}